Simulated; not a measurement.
{"formula": "Ba2Zn4GaSn3", "space_group": "P-4m2", "property": "Mössbauer parameters", "of": {"nucleus": "119Sn"}, "method": {"name": "r²SCAN", "program": "dft", "known_error": "In our tests its isomer shifts missed 27 measured ones by 0.12 mm/s on average, and its splittings were typically a quarter off, and too large for tin(II)."}, "notes": ["The parameters are for atoms at rest. Velocities are for the γ ray of 23.87 keV. The splitting has the sign of eQVzz, for the excited level's tabulated quadrupole moment Q of −132 mb (Stone, IAEA, INDC(NDS)-0833, 2021). A site's number counts its element's sites in the structure's order.", "The isomer shift is against CaSnO₃ or SnO₂, from the density at the nucleus by a straight line that is fitted to the measured shifts of 27 sites. How well it ranks similar crystals hasn't been tested.", "Spin–orbit coupling is left out, which can move the gradients at and beside Sn. In our tests it moved some heavy elements' by next to nothing, and Bi's in Bi₂Se₃ by over half."], "structure": {"cell": {"a": 4.669, "c": 11.311}, "sites": [["Ba", "2g", 0, 0.5, 0.2473], ["Zn", "1a", 0, 0, 0], ["Zn", "1b", 0.5, 0.5, 0], ["Zn", "2g", 0, 0.5, 0.6287], ["Ga", "1c", 0.5, 0.5, 0.5], ["Sn", "1d", 0, 0, 0.5], ["Sn", "2g", 0, 0.5, 0.8692]], "relaxed_in": "r²SCAN", "starting_structure": "a calculated one from the Alexandria database"}, "values": {"sites": {"Sn1": {"isomer_shift_mm_per_s": 2.07, "quadrupole_splitting_mm_per_s": 1.3, "Vzz_1e21_V_per_m2": -15.7, "asymmetry": 0, "Vzz_axis": "along c"}, "Sn2": {"isomer_shift_mm_per_s": 1.86, "quadrupole_splitting_mm_per_s": -0.12, "Vzz_1e21_V_per_m2": 1.42, "asymmetry": 0.23, "Vzz_axis": "along c (towards a neighbouring Zn)"}}, "mean_isomer_shift_mm_per_s": 1.93}, "ground_state": {"method": "r²SCAN", "program": "dft", "energy_above_hull_meV_per_atom": 13, "magnetic_order": "none"}, "notes_on_the_results": {"notes": ["By Löwdin's projections, Sn1's valence shell holds 1.51 s and 3.11 p electrons, of which the p orbital along the axis of Vzz holds 1.20 electrons, and the two across it 0.95 each on average; Sn2's valence shell holds 1.52 s and 3.59 p electrons, of which the p orbital along the axis of Vzz holds 1.22 electrons, and the two across it 1.19 each on average. These counts move charge from anions to cations, so they compare only between sites with like neighbours, and to about 0.03 electron. In our tests such counts followed large changes of a gradient, but not always those of about 10%. In a few test crystals an s electron was worth about +3.6 mm/s of shift, and a p electron −0.4."]}, "run_times": {"this_property": ["r²SCAN single point with electric field gradients, 2 runs (10 atoms): 19 s (768 k-points) and 30 s (1,620 k-points) on 16 vCPUs (AMD EPYC).", "r²SCAN single point (10 atoms, 384 k-points): 44 s on 4 vCPUs (AMD EPYC).", "Together these used 16 vCPU-minutes."]}}